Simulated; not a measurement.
{"formula": "VCr2Pd9", "space_group": "P4/mmm", "property": "electric field gradients and quadrupole couplings", "method": {"name": "r²SCAN", "program": "our DFT code", "known_error": "In our tests on 74 crystals, none a known magnet or with a U, 83 quadrupole couplings lay typically 10% from the measured ones, but small ones can be far off, and in four salts with nearly degenerate d orbitals Fe's Mössbauer splittings were mostly 1.6 to 3 times too large."}, "notes": ["The gradients are for atoms at rest. Vzz is the tensor's principal value of largest size. A coupling is the size of eQVzz/h, for the isotope's tabulated quadrupole moment Q (Stone, IAEA, INDC(NDS)-0833, 2021). A site's number counts its element's sites in the structure's order.", "The remaining notes are on the crystal's structure and ground state.", "r²SCAN puts the magnetic metals Cr, Fe and Co too low in energy beside many of their compounds, so one that has been made can seem unstable, most of all where that element is among its competing phases.", "r²SCAN can give a metal moments that are too large, or that the real one lacks, and can choose the wrong order."], "caution": "Some of these results are doubtful; see the notes after them.", "values": {"sites": {"V": {"Vzz_1e21_V_per_m2": -2.03, "asymmetry": 0.0, "Vzz_axis": "along c", "isotope": "51V", "quadrupole_coupling_size_MHz": 2.56, "highest_NQR_line_MHz": 0.548}, "Cr": {"Vzz_1e21_V_per_m2": -0.3, "asymmetry": 0.0, "isotope": "53Cr", "quadrupole_coupling_size_MHz": 1.08, "highest_NQR_line_MHz": 0.542}, "Pd1": {"Vzz_1e21_V_per_m2": -6.89, "asymmetry": 0.0, "isotope": "105Pd", "quadrupole_coupling_size_MHz": 110, "highest_NQR_line_MHz": 33.0}, "Pd2": {"Vzz_1e21_V_per_m2": -4.41, "asymmetry": 0.29, "isotope": "105Pd", "quadrupole_coupling_size_MHz": 70.3, "highest_NQR_line_MHz": 20.8}, "Pd3": {"Vzz_1e21_V_per_m2": -4.43, "asymmetry": 0.23, "isotope": "105Pd", "quadrupole_coupling_size_MHz": 70.7, "highest_NQR_line_MHz": 21.0}, "Pd4": {"Vzz_1e21_V_per_m2": -5.09, "asymmetry": 0.42, "isotope": "105Pd", "quadrupole_coupling_size_MHz": 81.2, "highest_NQR_line_MHz": 23.6}}}, "structure": {"cell": {"a": 3.879, "c": 11.729}, "sites": [["V", "1a", 0, 0, 0], ["Cr", "2g", 0, 0, 0.3355], ["Pd", "1c", 0.5, 0.5, 0], ["Pd", "2e", 0, 0.5, 0.5], ["Pd", "2h", 0.5, 0.5, 0.3314], ["Pd", "4i", 0, 0.5, 0.1631]], "relaxed_in": "r²SCAN", "starting_structure": "a calculated one from the Alexandria database"}, "ground_state": {"method": "r²SCAN", "program": "our DFT code", "energy_above_hull_meV_per_atom": 2, "magnetic_order": "ferrimagnetic"}, "notes_on_the_results": {"notes": ["By Löwdin's projections, V's d orbitals hold 3.66 electrons, and dxy + dx²−y² − (dxz + dyz)/2 − dz² is −0.12, with z along the axis of Vzz. These counts move charge from anions to cations, so they compare only between sites with like neighbours, and to about 0.03 electron. A positive imbalance makes Vzz more positive, but uneven p orbitals, which aren't counted, often outweigh it.", "The gradient at Pd1, Pd2, Pd3 and Pd4 is what is left of large parts that cancel. In our repeats of gradients over 0.3 × 10²¹ V/m² that passed our other checks, our DFT code's and VASP's sizes differed by over a quarter at 3 of 36 sites of Pd and 12 of 55 of Pt.", "At Cr, Pd1, Pd2, Pd3 and Pd4, a coarser mesh of k-points may change the gradient by up to a quarter, or by 0.04 × 10²¹ V/m² where it is small.", "The gradients are those of the magnetic state, whose order, uneven filling of the orbitals or slight distortion can give a site a gradient or an asymmetry that the structure's symmetry forbids. Where it makes a site's atoms differ, the largest is given. Vzz runs from −0.30 to −0.16 at Cr. An NQR line leaves out the hyperfine field of that order, which would split it.", "The remaining notes are on the crystal's structure and ground state.", "In its magnetic order, a distortion shifts atoms by up to 0.03 Å, which is averaged out in the structure that is given."]}, "run_times": {"this_property": ["Our DFT code, r²SCAN single point with electric field gradients, with its SCF unconverged (24 atoms, 512 k-points, spin-polarised): 8.0 min on 16 vCPUs (AMD EPYC).", "Our DFT code, r²SCAN single point with electric field gradients, 2 runs (24 atoms, spin-polarised): 1.9 min (512 k-points) and 2.3 min (294 k-points) on 16 vCPUs (AMD EPYC).", "Our DFT code, r²SCAN single point (24 atoms, 294 k-points, spin-polarised): 2.9 min on 16 vCPUs (AMD EPYC).", "Together these used 4.0 vCPU-hours."]}}